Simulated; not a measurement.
{"fragment": "HI", "formula": "HI", "face": "RuAl(100)", "about": "Part of a network of reactions for the thermal atomic layer deposition of RuAl on itself. The slab was cut from the crystal at rev-vdW-DF2's lattice (a = 2.993 Å), and is 8.8 Å thick, with its lowest 57% of atoms held and Al outermost. In rev-vdW-DF2 it had the lowest surface energy of 8 endings of 5 low-index faces that aren't polar, each in its smallest cell, at chemical potentials midway between those of the film's equilibria with its two neighbouring solids. In rev-vdW-DF2's tests of this slab with Cl, CO and an adatom, a finer k-mesh than the energies' moved an energy of adsorption by up to 0.02 eV (0.9%), a wider cell (where the site was the same) by 0.02 eV (0.9%), and more held layers by 0.02 eV (1.2%), where the percentages are of those energies' mean size.", "method": "Plane-wave PAW DFT. rev-vdW-DF2 made the structures and vibrations, from starts that learned potentials proposed, and r²SCAN+rVV10, optB88-vdW and RPBE are single points on those structures. optB88-vdW is close kin to rev-vdW-DF2, so their agreement shows little, and RPBE has no dispersion, so it binds large fragments too weakly. A star marks what is adsorbed. Each fragment is alone in its cell on a clean face, where a film that grows is crowded and rough. Energies are electronic, with no zero-point energy unless they say so. The slab is Al48Ru36, with its lowest 48 atoms held, in a cell of 1.07 nm² by 27.5 Å, with a dipole correction. Its k-mesh is 2×2 shifted for structures and 3×3 for energies, which are extrapolated from a Gaussian smearing of 0.2 eV. Each energy had a search for lower electronic states. rev-vdW-DF2's also tested for a magnet, and the other methods have spin only where it found one. Free molecules and solids were relaxed in rev-vdW-DF2 too, in cells and meshes of their own, and each method has one cutoff for them and the slab. Atoms count as bonded within 1.22 times the sum of their covalent radii plus 0.1 Å, and hollows of different stacking aren't told apart. Wavenumbers are with the slab held still, so by the reduced mass the stretch of a bond to one of its atoms is too low, by up to about half where that atom is much the lighter.", "search": "The learned potential PET-MAD relaxed 32 starts, which were made by docking it at random sites. It then tried 16 changes to the lowest. Another learned potential relaxed 48 more starts. DFT relaxed 5 of the proposed structures.", "known_errors": ["Against 9 binding energies of H, O and small molecules on Ru, Rh and Ir, derived from measurements, the mean absolute error was 0.33 eV (29% of the mean size) in rev-vdW-DF2, 0.49 (43%) in r²SCAN+rVV10, 0.33 (29%) in optB88-vdW and 0.29 (25%) in RPBE. In rev-vdW-DF2, all of them were too strong. RPBE's error is mostly that of NH₃ and two alkanes, which it binds too weakly or not at all. In rev-vdW-DF2, 7 differences between them of over 0.2 eV (0.61 on average) were 25% off, and 100% had the right sign. So rev-vdW-DF2 missed our pass mark (0.2 eV and 25%, with differences under 50% off and 85% right in sign). Trends between faces are barely tested. No measured case had a halogen, a precursor or a large ligand, or was on Mo or a compound.", "A random 75 early fragments were searched again, about three times as hard and from another seed. In rev-vdW-DF2 that found a state over 0.1 eV lower (3% of a mean formation energy) in 6 of them, by at most 0.8 eV. The larger ones among them had had about 50 to 65 starts on PET-MAD, where later ones have 112."], "first_starts_that_became_something_else_on_PET-MAD": {"H* + I*": 21}, "adsorption_energy_eV": {"reaction": "HI(g) → HI*", "rev-vdW-DF2": -0.37, "r²SCAN+rVV10": -0.35, "optB88-vdW": -0.4, "RPBE": -0.03, "range": "0.37 eV, 129% of their mean size (0.05 eV without RPBE)", "signs": "too near zero to tell"}, "desorption": {"about": "Whole, by detailed balance with an ideal gas, assuming that every collision sticks with no barrier, on 15 sites a nm². It may react sooner. The adsorbate's atoms vibrate harmonically on a rigid slab, with imaginary modes and those under 50 cm⁻¹ raised to that, which understates the entropy of what is loosely bound.", "°C": [200, 300, 400], "rev-vdW-DF2_zero_point_change_on_adsorbing_eV": 0.02, "free_energy_of_adsorption_at_10_Pa_eV": {"rev-vdW-DF2": [0.68, 0.89, 1.1], "r²SCAN+rVV10": [0.7, 0.91, 1.12], "optB88-vdW": [0.65, 0.86, 1.07]}, "log10_rate_constant_per_s": {"rev-vdW-DF2": [11.1, 11.6, 12.0], "r²SCAN+rVV10": [11.3, 11.8, 12.1], "optB88-vdW": [10.8, 11.4, 11.8], "range": [0.5, 0.4, 0.3]}, "unbound_at_this_structure_or_too_weakly_bound_for_a_rate_in": ["RPBE"]}, "in_rev-vdW-DF2": {"bonded": "no bond to the slab", "bonds_to_the_slab_Å": "none, and the nearest contact is 3.63 Å", "own_bonds_Å": {"I1–H2": 1.68}, "bader_charge_e": -0.15, "bader_charges_e": {"I1": -0.04, "H2": -0.1}, "work_function_eV": {"clean": 3.36, "with_it": 3.34}, "largest_move_of_a_slab_atom_Å": 0.02, "wavenumbers_cm-1": "12 12 39 270 271 1857", "structure_Å": "I1 0.00 0.00 2.95; H2 -0.01 0.01 4.63"}, "run_times": ["a search for a fragment's poses with the learned potential PET-MAD (86 atoms): 143 s on 16 vCPUs (AMD EPYC).", "relaxations with a learned potential, and not DFT (86 atoms): 4 s on one shared H100.", "rev-vdW-DF2 relaxation of a slab, 6 runs (84 to 86 atoms): 28 to 101 s each on 16 vCPUs (AMD EPYC).", "rev-vdW-DF2 single point on a slab, with a search for lower electronic states, 3 runs (84 to 86 atoms): 16 to 317 s each on 16 vCPUs (AMD EPYC).", "r²SCAN+rVV10 single point on a slab, with a search for lower electronic states, 2 runs (84 to 86 atoms): 105 to 157 s each on 16 vCPUs (AMD EPYC).", "optB88-vdW single point on a slab, with a search for lower electronic states, 2 runs (84 to 86 atoms): 30 to 39 s each on 16 vCPUs (AMD EPYC).", "RPBE single point on a slab, with a search for lower electronic states, 2 runs (84 to 86 atoms): 25 to 41 s each on 16 vCPUs (AMD EPYC).", "rev-vdW-DF2 force constants of an adsorbate by finite differences in the DFT code (86 atoms): 196 s on 16 vCPUs (AMD EPYC)."]}